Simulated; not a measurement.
{"formula": "Sb2Se3", "space_group": "Pnma", "property": "a calculation that gave no result", "of": {"calculation": "a search for hops in a learned potential", "settings": {"ion": "Se", "by": "interstitial"}}, "method": {"name": "a search for hops in a learned potential, for the crystal as relaxed in r²SCAN+rVV10", "program": "UPET 0.3.1, and the DFT code"}, "notes": ["The remaining notes are on the crystal's structure and ground state.", "Without spin–orbit coupling, a narrow gap in r²SCAN+rVV10 of a compound of Sb, Te, Hg or Tl can be too wide as well as too narrow."], "structure": {"cell": {"a": 12.011, "b": 3.989, "c": 11.603}, "sites": [["Sb", "4c", 0.0302, 0.25, 0.1709], ["Sb", "4c", 0.3552, 0.25, 0.9615], ["Se", "4c", 0.0531, 0.25, 0.6287], ["Se", "4c", 0.2104, 0.25, 0.306], ["Se", "4c", 0.3721, 0.25, 0.5542]], "relaxed_in": "r²SCAN+rVV10", "starting_structure": "a measured one from the Crystallography Open Database"}, "ground_state": {"method": "r²SCAN+rVV10", "program": "dft", "energy_above_hull_meV_per_atom": 0, "magnetic_order": "none"}, "notes_on_the_results": {"notes": ["No barrier is given for interstitial Se, since the search in the learned potential failed to reach the saddle of a hop that may decide the barrier, and a second search, in PET-OMat, gave no sound path either. So DFT had no sound path to calculate. The search ran in the learned potential PET-MAD, in a supercell of 60 atoms that repeats every 11.6 Å, with the crystal's lattice held. The interstitial and its saddles were then relaxed again in a cell of 240 atoms (20.6 Å), whose energies are given. The potential has no notion of charge. The interstitial can rest in several forms. Form A is a pair of Se atoms 2.32 Å apart that share one Se3 site. Form B, which is 0.15 eV higher, is at (0.21, 0.12, 0.82), with 1 Sb at 2.66 Å and 1 Se at 2.32 Å. Form C, which is 0.18 eV higher, is at (0.11, 0.25, 0.75), with 2 Sb at 2.82 to 2.86 Å and 1 Se at 2.31 Å. Form D, which is 0.34 eV higher, is at (0.34, 0.00, 0.25), with 1 Sb at 2.71 Å and 2 Se at 2.43 to 2.63 Å. Energies are counted from the interstitial's lowest form. The interstitial's lowest hops are one from form C to form D, of 1.15 Å in the ab plane, with its saddle at 0.19 eV in the smaller cell; one from form B to form B, in which 2 atoms move together, by 1.73 and 1.73 Å, at 0.38 eV; one from form B to form B, in which 2 atoms move together, by 2.68 and 1.73 Å, at 0.43 eV; one from form B to form D, of 2.68 Å, at 0.54 eV; one from form D to form D, of 2.03 Å along b, at 0.54 eV. A saddle that is given only for the smaller cell couldn't be followed into the larger. Of 40 candidate hops, 18 were followed to a saddle. As the potential relaxes them, without DFT, the hops that it followed to a saddle cross the crystal along b at 0.43 eV, which is at best an upper limit. That figure doesn't count as a value. Halfway along, and roughly relaxed by the potential in the smaller cell, 2 hops whose saddles weren't reached lie at 0.10 eV and 0.36 eV. The search broke down there, so that is no result. One of their bands had its highest image at 0.89 eV when given up, which is no result either. The search was then repeated with PET-OMat as the potential. As the potential relaxes them, without DFT, the hops that it followed to a saddle cross the crystal along b at 0.34 eV, which is at best an upper limit. That figure doesn't count as a value. Halfway along, and roughly relaxed by the potential in the smaller cell, 2 hops whose saddles weren't reached lie at 0.10 eV and 0.29 eV. The search broke down there, so that is no result. Every barrier, place, length and energy here, but the perfect crystal's, comes from structures that the learned potential relaxed and DFT didn't. Fixed settings of the search for hops, unless a run says otherwise: BFGS relaxes the defect's forms to 0.015 eV/Å or for 150 steps, whichever comes first. A band starts with 5 to 9 images between its ends, and has springs of 1 eV/Å² and the improved tangent. FIRE moves it to 0.3 eV/Å or for 25 steps, and then, with its top image climbing and looser limits for the others, to 0.04 eV/Å or for 80 steps. A band that passes a resting place is split there. A top image that hasn't settled is then moved on its own, by BFGS. A hop is given up if its ends relax to other places, if over 0.12 eV/Å is left on its top image, or if an atom jumps over 2.2 Å between images. In a larger cell BFGS relaxes each form and saddle to 0.01 eV/Å or for 110 steps, with a saddle kept from moving along its band. Any band still running 120 minutes into the search is stopped, and so is any relaxation at 180 minutes. Within one search, any second potential only recalculates the energies, with no atom moved, and its figures aren't given here."]}, "run_times": {"this_calculation": ["The learned potential PET-MAD, relaxations and nudged elastic bands for an interstitial's hops (61 atoms, at least 18 paths, minima and saddles relaxed again with 241 atoms): 32 min on 16 vCPUs (Intel Xeon).", "The learned potential PET-OMat, relaxations and nudged elastic bands for an interstitial's hops (61 atoms, at least 22 paths, minima and saddles relaxed again with 241 atoms): 31 min on 16 vCPUs (AMD EPYC).", "Together these used 17 vCPU-hours."]}}